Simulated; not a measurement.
{"formula": "CuTe2", "space_group": "Pnnm", "property": "optical response and colour of a metal", "method": {"name": "r²SCAN+rVV10", "program": "dft", "known_error": "In our tests on 21 metals, its reflectance near 633 nm missed the measured one by 4 percentage points in the median, but by 19 to 28 in copper, TiN and AuAl₂, and in an earlier test by 38 in VN."}, "notes": ["The spectrum is that of independent particles, without local fields or spin–orbit coupling. The free electrons' damping isn't calculated, but taken as 0.1 eV. The transitions between bands are smeared by 0.1 eV, and their lifetimes, which would smooth peaks and dips, are left out.", "A reflectance is a flat surface's at normal incidence, and the colour is that of its mirror reflection in daylight. They and ε are means over polarisations. The film is free-standing and has that mean ε, and the sunlight is AM1.5G. The sphere is far smaller than the wavelength, and a value for a range is a mean over photon energy. The dip is the lowest clear local minimum from 390 to 750 nm, and its place is only rough.", "r²SCAN+rVV10 puts the filled d bands of Cu too high, so any transitions from them begin too low, in a true metal by some tenths of an eV.", "The lowest plasmon is taken as the first energy at which ε₁ rises through zero with an ε₂ under 2, or under 5 if that zero is sharp. The strongest peak of energy loss can lie far higher. Over 8 eV ε₁ often grazes zero, so the plasmon can be many eV wide, and another zero could have counted. Its energy hasn't been tested against measurement."], "caution": "The crystal's structure or ground state is in some doubt; see the notes after the results.", "values": {"unscreened_plasma_energy_of_free_electrons_eV": 4.63, "least_unscreened_plasma_energy_over_polarisations_eV": 4.2, "polarisation_of_plasmon_and_onset": "along a", "lowest_plasmon_eV": 17.0, "interband_onset_eV": null, "reflectance_percent": {"450 nm": 42, "550 nm": 53, "633 nm": 58, "650 nm": 58}, "permittivity_at_633_nm": {"ε1": -3.1, "ε2": 20}, "dip_in_reflectance": {"wavelength_nm": 400, "reflectance_percent": 32}, "interband_ε2": {"0.5 eV": 22, "0.75 eV": 27, "1 eV": 15, "1.25 eV": 14, "1.5 eV": 19, "2 eV": 18, "3 eV": 7.1, "5 eV": 8.6}, "plasmonic_quality_−ε1/ε2_at_633_nm": 0.16, "colour_CIELAB": {"L*": 78, "a*": -2, "b*": 12, "C*": 12}, "sunlight_absorbed_by_an_opaque_piece_percent": 46, "daylight_through_a_10_nm_film_percent": 29, "width_of_hyperbolic_range_eV": 0.0, "absorption_of_a_small_sphere_in_water_um2_per_um3": {"400 to 700 nm": 23, "700 to 1350 nm": 7.2}, "mean_interband_ε2_from_800_to_2500_nm": 19}, "structure": {"cell": {"a": 5.515, "b": 6.674, "c": 4.004}, "sites": [["Cu", "2a", 0, 0, 0], ["Te", "4g", 0.1977, 0.3734, 0]], "relaxed_in": "r²SCAN+rVV10", "starting_structure": "a calculated one from the Alexandria database"}, "ground_state": {"method": "r²SCAN+rVV10", "program": "dft", "energy_above_hull_meV_per_atom": 24, "magnetic_order": "none"}, "notes_on_the_results": {"notes": ["The free electrons' plasma energy is 4.63 eV (5.0 along a, 4.2 along b and 4.7 along c). The plasmon is given for light polarised along a, where the crystal conducts best. That polarisation's ε₁ first rises through zero at 1.05 eV, but with an ε₂ of 13 that is too damped to count as a plasmon. The lowest zero that is sharp, or has little loss, is the plasmon at 17.00 eV.", "Up to 8 eV, the mean ε₂ of the transitions between bands has local peaks of 30 at 0.7 eV, 22 at 1.8 eV and 9.9 at 4.0 eV. For light polarised along a, the ε₂ of the transitions between bands is already over 1 at 0.3 eV, the lowest energy that is looked at, so no onset is given. A clear window, in which it stays under 1 just above the plasmon, is looked for only where the plasmon lies under 5 eV.", "At 633 nm, by axis, ε is 0.17 + 30i along a, −3.4 + 17i along b and −6.1 + 12i along c. Depending on the polarisation, it reflects 60% along a, 55% along b and 58% along c, a contrast of 5 points.", "Between 0.5 and 5 eV, a small sphere of it in water absorbs with its most prominent peak at 2.96 eV, where its cross-section for each volume is 32 μm² per μm³ and ε is −1.9 + 8.5i for the polarisation that absorbs most. By 5 eV that cross-section has risen further, to 50. The sphere's plasmon needs ε₁ near −3.5 and a small ε₂.", "From 3.90 eV to 6.93 eV, ε₁ is negative for one polarisation and positive for another, and that is the widest of several such stretches. But to count as hyperbolic it has to be larger in size than ε₂ in both, and no such range is 0.05 eV wide. Within that stretch it comes nearest at 5.68 eV, where ε is −3.2 + 7.5i along a, −2.0 + 8.8i along b and 2.8 + 6.1i along c.", "The remaining notes are on the crystal's structure and ground state.", "Another structure of this formula, one built by analogy with a form of AuTe₂, in space group P2/c, lies 8 meV per atom below the crystal."]}, "run_times": {"this_property": ["r²SCAN+rVV10 single point with independent-particle optics (6 atoms, 400 k-points, 200-point k-mesh for the optics, 94 bands, k·p interpolation between the k-points): 56 s on 4 vCPUs (Intel Xeon)."]}}